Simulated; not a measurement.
{"formula": "Sr3WO6", "space_group": "P2_1/c", "property": "point defect", "of": {"defect": "interstitial W"}, "method": {"name": "r²SCAN supercell at one k-point, searched from several starting structures in PBEsol, corrected for its size, and set against HSE06's band edges", "program": "VASP 6.6.1, with our DFT code for the band edges and the permittivity, and pydefect 0.10.1 for the correction"}, "notes": ["Charges from +4 to 0 were calculated, in a supercell of 80 atoms whose images lie 11.6 Å apart. There, at one mean-value k-point, away from Γ, VASP relaxed nine defect structures with PBEsol, and then, with r²SCAN, the best at each charge that the defect held. A relaxation stops, often at its first step in the second functional, once it is predicted to gain under 4 meV more in the first or 8 meV in the second, and that gain is counted. One that runs out of steps may have up to 50 meV left. The size correction (after Kumagai and Oba) uses a static permittivity of 18 to 25 by axis.", "The band edges are HSE06's, by our DFT code, 4.5 eV apart. Aligned by the mean electrostatic potential, HSE06's valence-band top lies 0.74 eV below r²SCAN's, and its conduction-band bottom 0.38 eV above r²SCAN's, whose gap is 3.41 eV with the supercell's settings. These values leave out spin–orbit coupling, which narrows the ground state's gap by 0.05 eV. Unless it is said below, a deep level stays put while those edges move, so its depth changes by that edge's shift.", "Each charge's spin was chosen at a k-point that splits degenerate levels, and in PBEsol unless another came close there, so a higher one may be the true one. Only its likeliest places were calculated, so a lower one may have been missed. Only the nearest neighbours are listed, so longer bonds may be left out.", "The remaining notes are on the crystal's structure and ground state.", "In a wide-gap oxide of Ti, V, Nb, Ta, Mo or W, the gap in r²SCAN is typically 0 to 15% below the measured edge of absorption, by our tests."], "caution": "Some of these results are doubtful; see the notes after them.", "structure": {"cell": {"a": 5.821, "b": 6.07, "c": 10.18, "beta": 124.89}, "sites": [["Sr", "2a", 0, 0, 0], ["Sr", "4e", 0.2314, 0.0519, 0.7454], ["W", "2d", 0.5, 0, 0.5], ["O", "4e", 0.1858, 0.1731, 0.4552], ["O", "4e", 0.2697, 0.7371, 0.4355], ["O", "4e", 0.385, 0.0467, 0.2828]], "relaxed_in": "r²SCAN", "starting_structure": "a calculated one from the Materials Project"}, "values": {"stable_charges": null, "transition_levels": null, "formation_energy_with_fermi_level_at_valence_band_top_eV": null, "formation_energy_with_fermi_level_in_mid_gap_eV": null}, "ground_state": {"method": "r²SCAN", "program": "our DFT code", "energy_above_hull_meV_per_atom": 6, "magnetic_order": "none"}, "notes_on_the_results": {"notes": ["The defect's levels aren't settled, since at a charge of +4, +2 and 0 the whole cell rearranged. Started from the same rearrangement, the perfect supercell gains nothing that matters in PBEsol, so the rearrangement is the defect's own, and reaches too far for this cell.", "The study goes on without counting those runs of the defect, so none of the numbers below is settled. That leaves no calculated state at a charge of +4 and 0, though one there may be stable. It may lie far lower, so any formation energy below may be far too high, and any charge beyond those that were calculated is a guess. As the Fermi level rises through the gap, the defect's charge goes from +3 to +2, then +1, then 0. (+3/+2) lies 3.44 eV above the valence-band top and 1.09 eV below the conduction-band bottom. (+2/+1) lies 3.76 eV above the valence-band top and 0.77 eV below the conduction-band bottom: its electron traps itself on a single W (one with 5 O neighbours). That comes from the closed shell's own orbital, counted from the band edge, which avoids the self-interaction that spreads such a carrier. This level moves with that edge, so HSE06's shift is no part of its depth. (+1/0) isn't settled: at a charge of 0, a state that holds its electron may be missing. It isn't known whether the defect can turn negative.", "At a charge of +3, with one unpaired electron and 70% of the atoms' spin on one W, it has 5 O at 1.88 to 2.21 Å, and one O atom has moved 1.0 Å towards it. At a charge of +2, it has 5 O at 1.88 to 2.24 Å, and one O atom has moved 1.0 Å towards it. At a charge of +1 the defect has the trapped electron. 60% of its orbital is on one W, with 12% on another W and 6% on one O nearby. The first W's 5 bonds to O, of 1.88 to 2.24 Å, lengthen by between 0.02 and 0.10 Å.", "Formation energy, not settled: 2.50 eV with the Fermi level in mid-gap (−4.30 eV at the valence-band top and 7.39 eV or less at the conduction-band bottom), under the conditions of growth that favour the defect most, with a chemical potential, counted from the element at 0 K, of 0.00 eV for W, in equilibrium with elemental W. Under the conditions that favour it least, it costs 8.72 eV more. Where the energy is below zero, the defect would form until it had moved the Fermi level.", "At a charge of +2 the defect can capture a hole from the valence-band top, which frees 3.44 eV. Its luminescence isn't settled, since its levels aren't, so these numbers are only for information. The atoms then move, by 3.6 amu^½ Å in mass-weighted distance, and give 1.04 eV to phonons, so the emission peaks at 2.39 eV. Of that relaxation, 0.34 eV is the correction for the cell's size, mostly for the ions' polarisation beyond it. The motion and its forces are only those within the cell. By the forces that set off that motion, the phonons' mean energy is 60 meV, and so the Huang–Rhys factor is 17. That makes the band 0.59 eV wide at half its height in the cold, and 0.65 eV at 300 K. The two states' parabolas cross 1.4 eV up, which is the classical barrier to capture without light. Any error in HSE06's gap passes into these energies.", "At a charge of +4, +2 and 0 at least one starting structure didn't settle, or rearranged the whole cell, and is left out. Where W has a partly filled d or f shell, its levels are less sure, since r²SCAN misplaces such a shell. Not every starting structure settled in the search for a distortion that traps an electron at a charge of +2, so a lower state at a charge of +1 may have been missed.", "These further numbers aren't settled. States at a charge of +4, +2 and 0 aren't counted, since the whole cell rearranged. If they are counted, then by r²SCAN's own states, at +4, +3, +2, +1 and 0, without the trapped one, (+4/+2) lies 1.08 eV below the conduction-band bottom, the metastable (+1/0) lies 0.60 eV below the conduction-band bottom and (+2/0) lies 0.29 eV below the conduction-band bottom. The formation energy in mid-gap is then 0.69 eV, under the conditions of growth that favour the defect most. At a charge of +1 the search for a trapped electron found one that is bound by 0.78 eV, but its level reached the gap's other edge, where this method can't follow it. The distortion that traps the electron costs 0.86 eV, so that its light would peak at 2.89 eV.", "The remaining notes are on the crystal's structure and ground state.", "The crystal lies 6 meV per atom above another structure of this formula, one from the Materials Project in space group P1."], "on_the_method": {"known_error": "This sort of defect wasn't checked systematically, but donors' levels deeper than 0.1 eV were 0.4 eV from measured ones on average, and anion vacancies' 0.6 eV; formation energies were 0.5 eV off for Schottky and Frenkel pairs, nearly all in halides, and a like calculation of neutral oxygen vacancies was 0.8 eV off."}}, "run_times": {"this_property": ["Our DFT code, r²SCAN single point (20 atoms, 36 k-points): 14 s on 4 vCPUs (AMD EPYC).", "Our DFT code, HSE06 single point with band energies (20 atoms, 24 k-points, bands at 5 k-points): 94 s on 16 vCPUs (AMD EPYC).", "Our DFT code, r²SCAN single point with band energies (20 atoms, 64 k-points, bands at 4 k-points): 21 s on 4 vCPUs (AMD EPYC).", "Our DFT code, r²SCAN DFPT Γ-point phonons, permittivity and Born charges with their ground state (20 atoms, 36 k-points, further k-points of its own for the field's response): 51 s on 16 vCPUs (AMD EPYC).", "pydefect, finite-size charge corrections, 20 runs: 2 to 3 s each on 4 vCPUs, summing to 43 s.", "Its runs, timed or not, include those on the perfect crystal, and any on an element, but not those behind its hull of competing phases."]}}